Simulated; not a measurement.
{"formula": "Mg5AgAu2In2", "space_group": "P4/mbm", "property": "electric field gradients and quadrupole couplings", "method": {"name": "r²SCAN", "program": "dft", "known_error": "These runs use's own PAW data, which differ from the ground state's."}, "notes": ["The gradients are for atoms at rest. Vzz is the tensor's principal value of largest size. A coupling is the size of eQVzz/h, for the isotope's tabulated quadrupole moment Q (Stone, IAEA, INDC(NDS)-0833, 2021). A site's number counts its element's sites in the structure's order.", "Spin–orbit coupling is left out, which can move the gradients at and beside Au and In. In our tests it moved some heavy elements' by next to nothing, and Bi's in Bi₂Se₃ by over half."], "caution": "Some of these results are doubtful; see the notes after them.", "structure": {"cell": {"a": 11.476, "c": 3.174}, "sites": [["Mg", "2c", 0, 0.5, 0.5], ["Mg", "8j", 0.0341, 0.2017, 0.5], ["Ag", "2a", 0, 0, 0], ["Au", "4g", 0.3651, 0.8651, 0], ["In", "4g", 0.1864, 0.6864, 0]], "relaxed_in": "r²SCAN", "starting_structure": "a calculated one from the Alexandria database"}, "values": {"sites": {"Mg1": {"Vzz_1e21_V_per_m2": 2.68, "asymmetry": 0.43, "isotope": "25Mg", "quadrupole_coupling_size_MHz": 12.9, "highest_NQR_line_MHz": 3.74}, "Mg2": {"Vzz_1e21_V_per_m2": 1.89, "asymmetry": 0.45, "isotope": "25Mg", "quadrupole_coupling_size_MHz": 9.11, "highest_NQR_line_MHz": 2.64}, "Ag": {"Vzz_1e21_V_per_m2": -2.94, "asymmetry": 0.0}, "Au": {"Vzz_1e21_V_per_m2": 4.7, "asymmetry": 0.85, "Vzz_axis": "at right angles to c", "isotope": "197Au", "quadrupole_coupling_size_MHz": 62.2, "highest_NQR_line_MHz": 34.6}, "In": {"Vzz_1e21_V_per_m2": 3.54, "asymmetry": 0.76, "isotope": "115In", "quadrupole_coupling_size_MHz": 66.1, "highest_NQR_line_MHz": 10.5}}}, "ground_state": {"method": "r²SCAN", "program": "dft", "energy_above_hull_meV_per_atom": 76, "magnetic_order": "none"}, "notes_on_the_results": {"notes": ["At Au, a coarser mesh of k-points changes the gradient by 23%.", "By Löwdin's projections in the DFT code, Au's d orbitals hold 9.80 electrons, and dxy + dx²−y² − (dxz + dyz)/2 − dz² is 0.00, with z along the axis of Vzz. These counts move charge from anions to cations, so they compare only between sites with like neighbours, and to about 0.03 electron. A positive imbalance makes Vzz more positive, but uneven p orbitals, which aren't counted, often outweigh it.", "The gradient at Au is less sure than the known error says. Those of linear gold(I) were 11 to 38% too small, and those of square-planar gold(III) up to 1.9 mm/s off, most of all where the measured one is near zero.", "At Mg1, Mg2, Ag and In, a coarser mesh of k-points may change the gradient by up to a quarter, or by 0.04 × 10²¹ V/m² where it is small.", "Where the asymmetry is near 1, Vzz's sign and axis say little.", "The remaining notes are on the crystal's structure and ground state.", "The crystal's relaxation moved far from the starting structure."]}, "run_times": {"this_property": ["r²SCAN single point with electric field gradients (20 atoms, 500 k-points): 3.4 min on 4 vCPUs (Intel Xeon).", "r²SCAN single point with electric field gradients on a coarser k-mesh as a check (20 atoms, 198 k-points): 60 s on 4 vCPUs (Intel Xeon).", "r²SCAN single point (20 atoms, 256 k-points): 36 s on 16 vCPUs (Intel Xeon).", "Together these used 27 vCPU-minutes."]}}